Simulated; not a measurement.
{"formula": "MnPt5As", "space_group": "P4/mmm", "property": "plasma frequency and Fermi velocity", "method": {"name": "r²SCAN", "program": "The DFT code and BoltzTraP2 26.3.1", "known_error": "In our tests on 28 metals, its plasma frequencies missed the measured ones by 13% in the median and were mostly too high, most of all in the magnets Fe and FeSn, at 1.7 and 2.6 times the measured."}, "notes": ["BoltzTraP2 interpolated the bands from 450 irreducible k-points. The sums over the Fermi surface are at 300 K, without spin–orbit coupling. The plasma frequency is Drude's, unscreened. All electrons are taken to have one mean free path λ, which isn't calculated. Correlations that make electrons heavier are left out.", "These are the figures of the magnetic order that is given, and can change much with that order.", "The remaining notes are on the crystal's structure and ground state.", "r²SCAN can give a metal moments that are too large, or that the real one lacks, and can choose the wrong order."], "structure": {"cell": {"a": 3.947, "c": 7.104}, "sites": [["Mn", "1a", 0, 0, 0], ["Pt", "1c", 0.5, 0.5, 0], ["Pt", "4i", 0, 0.5, 0.2772], ["As", "1d", 0.5, 0.5, 0.5]], "relaxed_in": "r²SCAN", "starting_structure": "a calculated one, made by putting other elements into a structure from the Materials Project or the Crystallography Open Database and relaxing it with the learned potential PET-OMat"}, "values": {"plasma_frequency_eV": 4.89, "rms_fermi_velocity_1e5_m_per_s": 6.19, "resistivity_times_mean_free_path_1e-16_ohm_m2": 14.2, "lowest_plasma_frequency_eV": 4.81, "highest_plasma_frequency_eV": 5.04, "resistivity_times_mean_free_path_along_best_axis_1e-16_ohm_m2": 13.9, "resistivity_times_mean_free_path_along_worst_axis_1e-16_ohm_m2": 14.3, "spin_polarisation_of_current_percent": 36}, "ground_state": {"method": "r²SCAN", "program": "dft", "energy_above_hull_meV_per_atom": 0, "magnetic_order": "ferromagnetic"}, "notes_on_the_results": {"notes": ["The plasma frequency is 4.81 eV in the ab plane and 5.04 along c, with a root mean square of 4.89.", "The resistivity times λ is 14.3 × 10⁻¹⁶ Ω m² in the ab plane and 13.9 along c, with a harmonic mean of 14.2.", "The mean plasma frequency is 4.04 eV for the majority spin and 2.75 eV for the minority spin, which add in squares. In these sums the two spins have 0.22 and 0.16 states per eV and atom, with root-mean-square velocities of 6.70 and 5.40 × 10⁵ m/s. With one relaxation time, the current's spin polarisation is 36%, in favour of the majority spin."]}, "run_times": {"this_property": ["r²SCAN single point with band energies, 2 runs (7 atoms, 784 k-points, spin-polarised): 8 s (bands at 75 k-points) and 14 s (bands at 192 k-points) on 16 vCPUs.", "BoltzTraP2, band interpolation and Boltzmann transport, 3 runs (7 atoms): from 11 s (10 bands, 75 irreducible k-points) to 13 s (11 bands, 450 irreducible k-points) on 4 vCPUs (AMD EPYC), summing to 36 s.", "r²SCAN single point with band energies, 3 runs (7 atoms, 784 k-points, spin-polarised): from 18 s (bands at 450 k-points) to 26 s (bands at 320 k-points) on 16 vCPUs (AMD EPYC), summing to 69 s.", "Together these used 27 vCPU-minutes."]}}